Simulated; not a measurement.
{"formula": "Rb2AgBr3Cl", "space_group": "Amm2", "property": "effective masses", "method": {"name": "r²SCAN+rVV10 without spin–orbit coupling or phonons, as the bare bands' conductivity masses, averaged over each edge's carriers at 300 K", "program": "The DFT code and BoltzTraP2 26.3.1", "known_error": "We have no test on magnets, whose masses depend strongly on the functional."}, "notes": ["A carrier's mass is the harmonic mean over directions.", "The distance to the next band is the least at one k-point, among the states within 0.1 eV of the edge.", "The moments are held in their order, which a real crystal may have lost at 300 K. Another order, even of nearly the same energy, can halve or double a heavy mass.", "Values are capped at 50 mₑ. A heavier mass is only rough, and the interpolation's noise can make it far too light.", "The remaining notes are on the crystal's structure and ground state.", "A non-collinear magnetic order, of which none was calculated, may be lower.", "r²SCAN+rVV10 can choose the wrong magnetic order, or give one to a crystal that really has none."], "caution": "Some of these results are doubtful; see the notes after them.", "values": {"electron_mass_mₑ": 2.9, "electron_masses_by_direction_mₑ": {"along c": 1.4, "along b": 3.1, "along a": "over 50"}, "electron_density_of_states_mass_mₑ": 6.6, "effective_density_of_conduction_states_at_300_K_per_cm3": 4.3e+20, "distance_to_the_next_conduction_band_of_its_spin_eV": 2.92, "hole_mass_mₑ": 2.6, "hole_masses_by_direction_mₑ": {"along b": 1.3, "along c": 2.4, "along a": "over 50"}, "hole_density_of_states_mass_mₑ": 7.0, "effective_density_of_valence_states_at_300_K_per_cm3": 4.6e+20, "distance_to_the_next_valence_band_of_its_spin_eV": 0.86}, "structure": {"cell": {"a": 4.332, "b": 10.438, "c": 10.918}, "sites": [["Rb", "4d", 0, 0.239, 0], ["Ag", "2b", 0.5, 0, 0.252], ["Br", "2b", 0.5, 0, 0.4869], ["Br", "4e", 0.5, 0.2477, 0.2508], ["Cl", "2b", 0.5, 0, 0.0263]], "relaxed_in": "r²SCAN+rVV10", "starting_structure": "a calculated one from the Open Quantum Materials Database"}, "ground_state": {"method": "r²SCAN+rVV10", "program": "dft", "energy_above_hull_meV_per_atom": 49, "magnetic_order": "antiferromagnetic"}, "notes_on_the_results": {"notes": ["Electrons: 1.41 mₑ along c, 3.14 along b and 330 along a, with a harmonic mean of 2.91. Their density-of-states mass, with all bands and valleys, is 6.64 mₑ. At the edge's own wavevector, the next band of its spin lies 3.81 eV higher. Among the states within 0.1 eV of the edge, that vertical distance falls to about 2.92 eV.", "Holes: 1.33 mₑ along b, 2.41 along c and 370 along a, with a harmonic mean of 2.57. Their density-of-states mass, with all bands and valleys, is 6.96 mₑ. At the edge's own wavevector, the next band of its spin lies 1.08 eV lower. Among the states within 0.1 eV of the edge, that vertical distance falls to about 0.86 eV.", "The gap of these bands, 0.47 eV, is well under HSE06's, 1.29, so their edges may be other states than the real ones, or have other shapes.", "The magnetic cell is twice as large as the crystal's primitive cell. That folds the bands, so the next band can be the same one, brought from another wavevector.", "The remaining notes are on the crystal's structure and ground state.", "In r²SCAN+rVV10, a gap as narrow as this crystal's is often half the real one, or less."]}, "run_times": {"this_property": ["r²SCAN+rVV10 single point with band energies, 5 runs (14 atoms, 96 k-points, spin-polarised): from 12 s (bands at 25 k-points) to 3.6 min (bands at 320 k-points) on 16 vCPUs, summing to 10 min.", "BoltzTraP2, band interpolation and Boltzmann transport (14 atoms, 4 bands, 408 irreducible k-points): 3 s on 4 vCPUs (AMD EPYC).", "Together these used 2.7 vCPU-hours."]}}